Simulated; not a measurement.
{"formula": "Ag4AuIn", "space_group": "C2/m", "property": "plasma frequency and Fermi velocity", "method": {"name": "r²SCAN", "program": "The DFT code and BoltzTraP2 26.3.1", "known_error": "In our tests on 28 metals, its plasma frequencies missed the measured ones by 13% in the median and were mostly too high, most of all in the magnets Fe and FeSn, at 1.7 and 2.6 times the measured."}, "notes": ["BoltzTraP2 interpolated the bands from 1513 irreducible k-points. The sums over the Fermi surface are at 300 K, without spin–orbit coupling. The plasma frequency is Drude's, unscreened. All electrons are taken to have one mean free path λ, which isn't calculated. Correlations that make electrons heavier are left out."], "structure": {"cell": {"a": 9.265, "b": 4.243, "c": 5.798, "beta": 108.75}, "sites": [["Ag", "4i", 0.3324, 0, 0.1645], ["Ag", "4i", 0.3329, 0, 0.6693], ["Au", "2a", 0, 0, 0], ["In", "2c", 0, 0, 0.5]], "relaxed_in": "r²SCAN", "starting_structure": "a calculated one from the Alexandria database"}, "values": {"plasma_frequency_eV": 7.93, "rms_fermi_velocity_1e5_m_per_s": 12.6, "resistivity_times_mean_free_path_1e-16_ohm_m2": 10.2, "lowest_plasma_frequency_eV": 7.75, "highest_plasma_frequency_eV": 8.17, "resistivity_times_mean_free_path_along_best_axis_1e-16_ohm_m2": 9.94, "resistivity_times_mean_free_path_along_worst_axis_1e-16_ohm_m2": 10.7}, "ground_state": {"method": "r²SCAN", "program": "dft", "energy_above_hull_meV_per_atom": 23, "magnetic_order": "none"}, "notes_on_the_results": {"notes": ["The plasma frequency is 8.17 eV at 15° from c, 7.87 along b and 7.75 at 15° from the normal to the bc plane, with a root mean square of 7.93. On their own k-mesh, these sums have 0.27 states per eV and atom at the Fermi level.", "The resistivity times λ is 9.94 × 10⁻¹⁶ Ω m² at 17° from [10−1], 10.0 along b and 10.7 at 10° from [101], with a harmonic mean of 10.2."]}, "run_times": {"this_property": ["r²SCAN single point with band energies, 6 runs (6 atoms, 480 k-points): from 11 s (bands at 218 k-points) to 13 s (bands at 757 k-points) on 16 vCPUs (AMD EPYC), summing to 71 s.", "BoltzTraP2, band interpolation and Boltzmann transport, 3 runs (6 atoms, 4 bands): from 11 s (218 irreducible k-points) to 15 s (1,513 irreducible k-points) on 4 vCPUs (AMD EPYC), summing to 40 s.", "Together these used 22 vCPU-minutes."]}}